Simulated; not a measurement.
{"formula": "Na3TlBr6", "space_group": "P2_1/c", "property": "relaxed structure and formation energy", "method": {"name": "r²SCAN+rVV10", "program": "dft"}, "notes": ["A learned potential took the relaxation's first steps, and DFT finished it. No distortion of lower symmetry was looked for, except any that an order of spins or orbitals brings, so the crystal may be unstable against one.", "The values with spin–orbit coupling rest on a further run, with no atom moved. All the others leave it out.", "The hull is built from a list of measured and predicted phases of these elements, in the same method. Most of those were relaxed by a learned potential and then loosely by DFT, which in a few left the potential's cell as it was.", "Without spin–orbit coupling, which lowers free atoms of Tl, Pb, Bi and Po, the cohesive energy is too high.", "A label such as Na1 counts that element's sites, in the structure's order.", "The formation energy is relative to bcc Na, hcp Tl and solid Br₂.", "The gap of a halide in r²SCAN+rVV10 is typically 25 to 35% too narrow, by our tests."], "caution": "Some of these results are doubtful; see the notes after them.", "values": {"formation_energy_eV_per_atom": -1.289, "energy_above_hull_meV_per_atom": 21, "cohesive_energy_eV_per_atom": 2.75, "band_gap_eV": 2.03, "gap_is_direct": true, "least_direct_gap_eV": 2.03, "density_g_per_cm3": 4.43, "volume_Å3_per_atom": 28.24, "magnetic_order": "none", "formation_energy_with_spin_orbit_eV_per_atom": -1.28, "band_gap_with_spin_orbit_eV": 1.94, "least_direct_gap_with_spin_orbit_eV": 1.94, "dimensions_of_bonding": 3, "is_polar": false, "nearest_neighbours_Å": {"Tl–Br": 2.73, "Na–Br": 2.86}, "neighbours": {"Na1": "6 Br (2 at 2.86, 2 at 2.87 and 2 at 2.98 Å) [NaBr₆ octahedron]", "Na2": "7 Br (6 at 2.95 to 3.23 and 1 at 3.69 Å) [1 more Br at 3.88 Å]", "Tl": "6 Br (2 at 2.73, 2 at 2.77 and 2 at 2.78 Å) [TlBr₆ octahedron]", "Br1": "1 Tl at 2.73 Å and 4 Na (3 at 2.87 to 3.23 and 1 at 3.69 Å)", "Br2": "1 Tl at 2.77 Å and 3 Na (1 at 2.86, 1 at 3.04 and 1 at 3.16 Å)", "Br3": "1 Tl at 2.78 Å and 3 Na (1 at 2.95 and 2 at 2.98 Å)"}, "shortest_distances_of_other_pairs_Å": {"Na–Na": 4.0}, "lowest_mixture_of_other_formulas": [{"formula": "NaBr", "space_group": "Fm-3m", "share_of_atoms": 0.6, "formation_energy_eV_per_atom": -1.8, "structure_is_from": "the Materials Project"}, {"formula": "TlBr3", "space_group": "C2/m", "share_of_atoms": 0.4, "formation_energy_eV_per_atom": -0.577, "structure_is_by_analogy": true}], "energy_above_that_mixture_meV_per_atom": 21}, "structure": {"cell": {"a": 7.007, "b": 7.637, "c": 12.585, "beta": 122.99}, "sites": [["Na", "2a", 0, 0, 0], ["Na", "4e", 0.2027, 0.1012, 0.7439], ["Tl", "2d", 0.5, 0, 0.5], ["Br", "4e", 0.1092, 0.1766, 0.4295], ["Br", "4e", 0.2576, 0.6892, 0.4235], ["Br", "4e", 0.4108, 0.0564, 0.2588]], "relaxed_in": "r²SCAN+rVV10", "before_relaxation": {"source": "a calculated one from the Alexandria database", "space_group": "P2_1/c", "cell": {"a": 7.279, "b": 7.788, "c": 12.928, "beta": 123.31}, "sites": [["Na", "2a", 0, 0, 0], ["Na", "4e", 0.2033, 0.089, 0.7363], ["Tl", "2d", 0.5, 0, 0.5], ["Br", "4e", 0.1213, 0.1805, 0.4337], ["Br", "4e", 0.2443, 0.697, 0.4167], ["Br", "4e", 0.4116, 0.0664, 0.2628]]}}, "notes_on_the_results": {"notes": ["Through its 6 Br, Na1 shares faces with 2 Na, edges with 2 Na, and corners with 4 Na (Na–Br–Na 106 to 129°) and 6 Tl. Through its 7 Br, Na2 shares a face with 1 Na, edges with 4 Na and 3 Tl, and corners with 6 Na and 1 Tl. Through its 6 Br, Tl shares edges with 6 Na, and corners with 8 Na.", "Learned potentials relaxed some other structures of this formula and put them higher, and DFT didn't calculate them, so one may still be lower.", "No moments survive from a start with parallel spins.", "The band gap is direct, at Γ."], "on_the_method": {"known_error": "On compounds with a large volume per atom in our tests, it missed measured formation enthalpies by 0.06 eV per atom and volumes by 1.7% on average. Its competing phases and elements may have used any of our builds. Put on one zero, their energies agreed within 0.13 meV per atom in nine of ten, but about one magnetic run in fifty ended in another state."}}, "run_times": {"relaxation_and_ground_state": ["The learned potential PET-MAD, first guess at the structure, which DFT may not use (20 atoms): 14 s on 4 vCPUs (AMD EPYC).", "r²SCAN+rVV10 single point, 2 runs (20 atoms): 9 s (24 k-points, spin-polarised) and 16 s (72 k-points) on 16 vCPUs (Intel Xeon).", "r²SCAN+rVV10 single point (20 atoms, 12 k-points): 7 s on 4 vCPUs (AMD EPYC).", "r²SCAN+rVV10 relaxation (20 atoms, 24 k-points, 5 steps): 6 s on 16 vCPUs (AMD EPYC).", "r²SCAN+rVV10 single point with band energies, 2 runs (20 atoms, 24 k-points): 4 s (bands at 5 k-points) and 12 s (bands at 53 k-points) on 16 vCPUs.", "r²SCAN+rVV10+SOC single point with band energies (20 atoms, 12 k-points, bands at 11 k-points): 26 s on 16 vCPUs (Intel Xeon).", "Together these used 21 vCPU-minutes."]}}